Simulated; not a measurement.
{"film": "amorphous SiBCN with 8% H", "gas": "H₂", "bond": "B–N", "reaction": "B–N + H₂ → B–H + H–N", "method": "Plane-wave PAW DFT in VASP 6.6.1, at Γ, in fixed periodic cells with one molecule and no spin. The learned potential PET-MAD, with D3(BJ), proposed paths from each bond's roomiest sides, chose the bonds that DFT repeats, and chose the optimiser's steps. r²SCAN+rVV10 converged every minimum and saddle on its own forces at 400 eV, and relaxed down both sides of each saddle. Vibrations, and the energies that an outcome or a doubt quotes, are also at those settings. The other energies are single points at those structures, at 600 eV and with harder PAW datasets for most non-metals, in r²SCAN+rVV10, r²SCAN, rev-vdW-DF2 and PBE0-D3(BJ), of which the last three may prefer other structures. The top and the products were also tried as a triplet and with opposed spins, in r²SCAN+rVV10.", "cells": "The film is modelled by 5 periodic cells, with no surface, which were chosen from 12 for a low energy and a wide gap. Each was built from chosen groups, with no dangling bond, by Wooten, Winer and Weaire's bond switching on our own rough springs, at a chosen 2.3 g/cm³, so its chemistry is assumed, and a deposited film has more defects. The learned potential PET-MAD-S 1.6 then relaxed each, with or without a brief anneal, and kept whichever of 20 or more local disturbances lowered it, and r²SCAN+rVV10 relaxed it to zero stress. Relaxing them broke a few bonds in four of the five, so their gaps and their easiest reactions may be those of defects. This record uses 3 of them, with their atoms relaxed again in VASP.", "atoms_in_a_cell": {"Si": 28, "B": 24, "N": 54, "C": 8, "H": 10}, "check_against_measurements": "These reactions missed our check against the literature, which is thin, and covers only H₂O and H₂ at Si–O, Ge–O, Si–Si and Si–N. With zero-point energies, r²SCAN+rVV10's lowest energies of reaction were 0.5 to 1.6 eV under four measured enthalpies, in silica, a sodium silicate and amorphous silicon, with one sign right. That mean error of 1.1 eV, or 530% of their size, misses both our first mark of 35% and the looser 0.3 eV that replaced it. Looking afterwards, we found each measured value between our lowest and typical ones, so these quickly made cells' most strained bonds are probably weaker than those that such measurements see. Only two of three measured orders were right, as H₂ came out harder to free from silicon than from its nitride. Two barriers met their mark of 25% on average, which says little: H₂'s release from silicon was 36% too high, and SiO₂'s typical barrier for H₂O matched a value that a model only extrapolates from the growth of cracks.", "known_errors": "In 14 such reactions of small molecules, all four functionals put the top too low against CCSD(T), by 0.16 to 0.23 eV on average (12 to 18%). So their agreement doesn't bound the error, and a rate may be 10³ to 10⁴ times too high at 25 °C, though tunnelling would raise the true one. Their energies of reaction were 0.03 to 0.05 eV off (4 to 8%). At 26 bonds in films, none of them a sulphide or selenide, our second DFT code agreed in r²SCAN+rVV10 to about 0.01 eV (1 to 2%). So did a 2×2×2 mesh, but for In₂O₃ and silicon's Si–Si, where it was 0.05 to 0.08 eV higher (3 to 13%). The search can miss the molecule's lowest pose near a bond, which leaves a barrier too low. The rest is by the learned potential. In a cell twice as wide, tops moved by 0.05 eV on average (3%) and products by 0.08 eV (13%), mostly down. The choice of random bonds leaves a typical value unsure by about 0.2 eV (11% of a top, and 27% of an energy of reaction), and a lowest value depends on these cells' few most strained bonds. In eight cases of silicon's compounds with no metal, a search with twice the effort moved no lowest or median top or energy of reaction by over 0.07 eV (7% of their mean size).", "definitions": "The molecule H–Y splits across one of the film's bonds M–X, to give M–Y and X–H. Here M is B, X is N, and Y is the molecule's other H. Energies over the free gas include the strain of making room in a cell of fixed volume, which a surface would spare, and which can outweigh the bonds' own energies in a dense film or for a large molecule. The molecule reacts alone, inside the film. A second molecule, a surface, a charge or a radical can lower the barrier greatly. Other reactions, as where H goes to an atom that isn't bonded to M, weren't searched, and may be easier or end lower. These products too may lie lower once they have moved further apart. The top is the path's highest saddle, and the barrier counts from the lowest minimum found before it, which is usually the intact molecule near the bond or bound to M. Its way through the film to that minimum isn't included, and may be the slower step. The potential also proposed other forms of the molecule and of the products near the path's two ends, and the ways between those and the path weren't followed. The energy of reaction is that of the products' lowest form found. Where the film relaxed lower once the gas was taken away, energies count from that. Rates are for one bond, by harmonic transition-state theory, with no tunnelling or back reaction. Only the molecule, M, X and X's own H vibrate, none more softly than 60 cm⁻¹. A prefactor goes with the barrier as given, and so holds the zero-point term. The rate at 1 bar is the rate once there times the chance that a molecule is there, in equilibrium with an ideal gas, and free energies have each gas at 1 bar. The film needn't last at these temperatures.", "search": "The cells have 175 such bonds. The potential searched 24 at random, and 24 more whose tops or products were their cell's lowest in a quicker look at the rest. At the random ones it found a saddle at 19, the molecule splitting at another bond first at 2, other bonds reacting too or instead at 2 and products that didn't last at 1. Those counts aren't DFT's.", "summary_eV": {"the lowest top over the free gas": {"r²SCAN+rVV10": 0.64, "r²SCAN": 0.75, "rev-vdW-DF2": 0.66, "PBE0-D3(BJ)": 0.63}, "the barrier at the bond with the lowest top": {"r²SCAN+rVV10": 0.79, "r²SCAN": 0.81, "rev-vdW-DF2": 0.84, "PBE0-D3(BJ)": 0.82}, "the lowest energy of reaction": {"r²SCAN+rVV10": -1.55, "r²SCAN": -1.45, "rev-vdW-DF2": -1.42, "PBE0-D3(BJ)": -1.62}, "a typical top over the free gas": {"r²SCAN+rVV10": 1.83, "r²SCAN": 1.94, "rev-vdW-DF2": 1.83, "PBE0-D3(BJ)": 1.73, "note": "It's over 3 bonds. M and X stay bonded at 1 of them."}, "a typical barrier": {"r²SCAN+rVV10": 1.98, "r²SCAN": 1.99, "rev-vdW-DF2": 2.0, "PBE0-D3(BJ)": 1.9, "note": "It's over 3 bonds. M and X stay bonded at 1 of them."}, "a typical energy of reaction": {"r²SCAN+rVV10": 0.2, "r²SCAN": 0.3, "rev-vdW-DF2": 0.3, "PBE0-D3(BJ)": 0.07, "note": "It's over 3 bonds. M and X stay bonded at 1 of them."}}, "methods_agree_on": {"the sign of the lowest energy of reaction": true, "the sign of a typical energy of reaction": true, "the order of the bonds' tops": true, "the order of their energies of reaction": true}, "bonds": [{"cell": 1, "atoms_M_and_X": [37, 110], "chosen_for": "being typical", "outcome": "The path has one saddle. M and X stay bonded in the products.", "over_the_free_gas_and_the_bare_film_eV": {"before the top": {"r²SCAN+rVV10": -0.14, "r²SCAN": -0.03, "rev-vdW-DF2": -0.14, "PBE0-D3(BJ)": -0.17}, "top": {"r²SCAN+rVV10": 1.93, "r²SCAN": 2.04, "rev-vdW-DF2": 1.91, "PBE0-D3(BJ)": 1.84}, "products": {"r²SCAN+rVV10": 0.63, "r²SCAN": 0.73, "rev-vdW-DF2": 0.63, "PBE0-D3(BJ)": 0.47}}, "barrier_eV": {"r²SCAN+rVV10": 2.07, "r²SCAN": 2.08, "rev-vdW-DF2": 2.05, "PBE0-D3(BJ)": 2.0}, "r²SCAN+rVV10": {"zero-point_energies_to_add_eV": {"before the top": 0.06, "top": 0.1, "products": 0.31}, "top's_imaginary_wavenumber_with_the_rest_of_the_film_held_per_cm": 1470, "bare_film": {"M's_neighbours_Å": "N 1.40, N 1.51, C 1.62", "X's_neighbours_Å": "H 1.02, B 1.40, Si 1.74", "angles_at_X_from_M_degrees": [120, 123], "distances_Å": {"M–X": 1.4}, "Bader_charges": {"M": 2.14, "X": -1.92}, "gap_at_Γ_eV": {"r²SCAN+rVV10": 2.67, "PBE0-D3(BJ)": 4.09}}, "before the top": {"distances_Å": {"M–X": 1.4, "M–Y": 3.41, "Y–H": 0.75, "X–H": 2.69}, "Bader_charges": {"M": 2.14, "X": -1.92, "Y": -0.02, "H": 0.0}, "Y's_neighbours_Å": "H 0.75", "gap_at_Γ_eV": {"r²SCAN+rVV10": 2.65, "PBE0-D3(BJ)": 4.08}}, "top": {"distances_Å": {"M–X": 1.52, "M–Y": 1.57, "Y–H": 1.09, "X–H": 1.28}, "Bader_charges": {"M": 2.12, "X": -1.82, "Y": -0.46, "H": 0.35}, "gap_at_Γ_eV": {"r²SCAN+rVV10": 2.65, "PBE0-D3(BJ)": 4.08}}, "products": {"distances_Å": {"M–X": 1.56, "M–Y": 1.24, "Y–H": 2.29, "X–H": 1.03}, "Bader_charges": {"M": 2.06, "X": -1.69, "Y": -0.65, "H": 0.44}, "Y's_neighbours_Å": "B 1.24", "gap_at_Γ_eV": {"r²SCAN+rVV10": 2.64, "PBE0-D3(BJ)": 4.07}}, "atoms_about_M_at_the_top_Å": "B(M) 0.00 0.00 0.00; N 0.08 -0.23 -1.50; N(X) 0.28 -1.18 0.92; H(H) 1.25 -0.35 0.80; H(Y) 1.44 0.58 0.27; C -0.83 1.11 0.88; H 0.51 -2.07 0.50; B 0.42 1.02 -2.21; Si -0.82 2.53 -0.30; B -0.08 1.34 2.32; Si -0.42 -1.31 2.53; N 0.02 2.33 -1.75; Si -0.25 -1.71 -2.44; N -1.89 -2.46 0.39; N 0.21 0.20 3.20; N 0.39 -2.71 2.96", "rates": {"25 °C": {"log10_prefactor_per_s": 10.8, "log10_rate_once_there_per_s": -24.2, "log10_rate_at_1_bar_per_s": -26.6, "its_range_over_the_methods": [-28.6, -25.1], "free_energy_of_reaction_eV": 1.24}, "400 °C": {"log10_prefactor_per_s": 10.5, "log10_rate_once_there_per_s": -4.9, "log10_rate_at_1_bar_per_s": -8.2, "its_range_over_the_methods": [-9.1, -7.5], "free_energy_of_reaction_eV": 1.74}, "900 °C": {"log10_prefactor_per_s": 10.3, "log10_rate_once_there_per_s": 1.4, "log10_rate_at_1_bar_per_s": -1.9, "its_range_over_the_methods": [-2.4, -1.5], "free_energy_of_reaction_eV": 2.43}}}}, {"cell": 1, "atoms_M_and_X": [44, 113], "chosen_for": "low products", "outcome": "The path has one saddle.", "over_the_free_gas_and_the_bare_film_eV": {"before the top": {"r²SCAN+rVV10": 0.04, "r²SCAN": 0.17, "rev-vdW-DF2": 0.06, "PBE0-D3(BJ)": 0.0}, "top": {"r²SCAN+rVV10": 1.49, "r²SCAN": 1.6, "rev-vdW-DF2": 1.48, "PBE0-D3(BJ)": 1.36}, "products": {"r²SCAN+rVV10": -1.55, "r²SCAN": -1.45, "rev-vdW-DF2": -1.42, "PBE0-D3(BJ)": -1.62}}, "barrier_eV": {"r²SCAN+rVV10": 1.44, "r²SCAN": 1.43, "rev-vdW-DF2": 1.42, "PBE0-D3(BJ)": 1.36}, "r²SCAN+rVV10": {"zero-point_energies_to_add_eV": {"before the top": 0.12, "top": 0.18, "products": 0.27}, "top's_imaginary_wavenumber_with_the_rest_of_the_film_held_per_cm": 1197, "bare_film": {"M's_neighbours_Å": "N 1.44, N 1.48, C 1.63", "X's_neighbours_Å": "H 1.02, B 1.44, B 1.45", "angles_at_X_from_M_degrees": [104, 114], "distances_Å": {"M–X": 1.44}, "Bader_charges": {"M": 2.16, "X": -2.0}, "gap_at_Γ_eV": {"r²SCAN+rVV10": 2.67, "PBE0-D3(BJ)": 4.09}}, "before the top": {"distances_Å": {"M–X": 1.44, "M–Y": 2.67, "Y–H": 0.75, "X–H": 3.35}, "Bader_charges": {"M": 2.16, "X": -2.0, "Y": 0.01, "H": -0.03}, "Y's_neighbours_Å": "H 0.75", "gap_at_Γ_eV": {"r²SCAN+rVV10": 2.67, "PBE0-D3(BJ)": 4.09}}, "top": {"distances_Å": {"M–X": 1.66, "M–Y": 1.36, "Y–H": 0.96, "X–H": 1.44}, "Bader_charges": {"M": 2.09, "X": -1.84, "Y": -0.43, "H": 0.31}, "gap_at_Γ_eV": {"r²SCAN+rVV10": 2.68, "PBE0-D3(BJ)": 4.11}}, "products": {"distances_Å": {"M–X": 4.08, "M–Y": 1.2, "Y–H": 3.82, "X–H": 1.01}, "Bader_charges": {"M": 2.01, "X": -1.6, "Y": -0.64, "H": 0.42}, "Y's_neighbours_Å": "B 1.20", "gap_at_Γ_eV": {"r²SCAN+rVV10": 2.81, "PBE0-D3(BJ)": 4.24}}, "atoms_about_M_at_the_top_Å": "B(M) 0.00 0.00 0.00; H(Y) 0.69 1.10 -0.42; H(H) -0.02 0.93 -1.05; N 1.02 -1.05 -0.30; N(X) -1.21 0.13 -1.12; C -0.62 0.46 1.47; H -1.42 -0.80 -1.48; B -2.23 0.75 -0.33; B -0.93 1.98 1.01; B 0.79 -2.40 0.22; B 0.31 0.25 2.71; Si 1.71 -1.20 -1.93; N -1.96 2.18 -0.05; N -3.16 -0.07 0.49; N -0.04 3.03 1.44; N -0.15 3.09 -1.42; N 1.95 0.27 -2.82; B -1.60 3.06 -1.24; N -2.05 -2.22 -2.52; Si 0.24 3.96 0.04; N -0.56 -0.11 -4.01; B 0.53 3.28 -2.65; H 2.90 2.59 -1.79", "rates": {"25 °C": {"log10_prefactor_per_s": 11.4, "log10_rate_once_there_per_s": -13.0, "log10_rate_at_1_bar_per_s": -20.6, "its_range_over_the_methods": [-22.5, -18.5], "free_energy_of_reaction_eV": -1.0}, "400 °C": {"log10_prefactor_per_s": 11.6, "log10_rate_once_there_per_s": 0.8, "log10_rate_at_1_bar_per_s": -5.6, "its_range_over_the_methods": [-6.5, -4.7], "free_energy_of_reaction_eV": -0.57}, "900 °C": {"log10_prefactor_per_s": 11.5, "log10_rate_once_there_per_s": 5.3, "log10_rate_at_1_bar_per_s": -0.5, "its_range_over_the_methods": [-1.0, 0.0], "free_energy_of_reaction_eV": 0.01}}}, "doubts": ["Some of these results are doubtful; see the notes after them."], "notes_on_the_results": {"doubts": ["The path's stretches weren't all joined by saddles' own descents, so it may have a further hump."]}}, {"cell": 2, "atoms_M_and_X": [34, 95], "chosen_for": "a low top", "outcome": "The path has one saddle. The barrier counts from another minimum of the molecule's, which lies 0.36 eV under the path's start.", "over_the_free_gas_and_the_bare_film_eV": {"before the top": {"r²SCAN+rVV10": -0.16, "r²SCAN": -0.06, "rev-vdW-DF2": -0.19, "PBE0-D3(BJ)": -0.19}, "top": {"r²SCAN+rVV10": 0.64, "r²SCAN": 0.75, "rev-vdW-DF2": 0.66, "PBE0-D3(BJ)": 0.63}, "products": {"r²SCAN+rVV10": -1.2, "r²SCAN": -1.11, "rev-vdW-DF2": -1.02, "PBE0-D3(BJ)": -1.3}}, "barrier_eV": {"r²SCAN+rVV10": 0.79, "r²SCAN": 0.81, "rev-vdW-DF2": 0.84, "PBE0-D3(BJ)": 0.82}, "r²SCAN+rVV10": {"zero-point_energies_to_add_eV": {"before the top": 0.05, "top": 0.12, "products": 0.33}, "top's_imaginary_wavenumber_with_the_rest_of_the_film_held_per_cm": 160, "bare_film": {"M's_neighbours_Å": "N 1.45, N 1.47, N 1.55", "X's_neighbours_Å": "B 1.45, B 1.55, Si 1.74", "angles_at_X_from_M_degrees": [105, 118], "distances_Å": {"M–X": 1.55}, "Bader_charges": {"M": 2.26, "X": -2.28}, "gap_at_Γ_eV": {"r²SCAN+rVV10": 2.74, "PBE0-D3(BJ)": 4.3}}, "before the top": {"distances_Å": {"M–X": 1.55, "M–Y": 6.09, "Y–H": 0.75, "X–H": 5.99}, "Bader_charges": {"M": 2.26, "X": -2.28, "Y": 0.0, "H": -0.01}, "Y's_neighbours_Å": "H 0.75", "gap_at_Γ_eV": {"r²SCAN+rVV10": 2.73, "PBE0-D3(BJ)": 4.29}}, "top": {"distances_Å": {"M–X": 2.12, "M–Y": 1.57, "Y–H": 0.79, "X–H": 2.1}, "Bader_charges": {"M": 2.14, "X": -2.18, "Y": -0.09, "H": 0.09}, "gap_at_Γ_eV": {"r²SCAN+rVV10": 2.76, "PBE0-D3(BJ)": 4.32}}, "products": {"distances_Å": {"M–X": 2.9, "M–Y": 1.2, "Y–H": 1.87, "X–H": 1.02}, "Bader_charges": {"M": 2.13, "X": -2.06, "Y": -0.64, "H": 0.47}, "Y's_neighbours_Å": "B 1.20", "gap_at_Γ_eV": {"r²SCAN+rVV10": 2.85, "PBE0-D3(BJ)": 4.41}}, "atoms_about_M_at_the_top_Å": "B(M) 0.00 0.00 0.00; N 0.99 -0.32 -0.97; N -0.27 1.32 0.52; H(Y) -1.36 -0.59 -0.52; H(H) -1.01 -1.20 -0.17; N(X) 0.04 -1.33 1.64; B -1.35 1.37 1.59; Si 2.56 -0.29 -0.15; B 1.46 -1.47 1.79; N -1.99 0.12 1.98; H -1.82 0.69 -2.04; N 2.35 -0.32 1.66; Si 0.86 2.83 0.19; Si -0.73 -0.60 2.99; B -2.89 -0.85 1.37; N -2.54 0.04 -2.37; N -0.95 -3.56 0.12; N -3.72 -0.29 0.31; Si 0.15 -3.37 1.65; N 1.82 -2.81 1.90; N 0.40 0.17 4.04; Si -3.92 0.21 -1.30; B -2.05 -2.55 3.16; N -0.96 -3.56 3.02", "rates": {"25 °C": {"log10_prefactor_per_s": 9.9, "log10_rate_once_there_per_s": -3.5, "log10_rate_at_1_bar_per_s": -5.1, "its_range_over_the_methods": [-7.1, -5.0], "free_energy_of_reaction_eV": -0.56}, "400 °C": {"log10_prefactor_per_s": 10.1, "log10_rate_once_there_per_s": 4.1, "log10_rate_at_1_bar_per_s": 1.6, "its_range_over_the_methods": [0.7, 1.6], "free_energy_of_reaction_eV": -0.05}, "900 °C": {"log10_prefactor_per_s": 10.0, "log10_rate_once_there_per_s": 6.6, "log10_rate_at_1_bar_per_s": 4.0, "its_range_over_the_methods": [3.5, 4.0], "free_energy_of_reaction_eV": 0.66}}}}, {"cell": 2, "atoms_M_and_X": [39, 89], "chosen_for": "being typical", "outcome": "The path has one saddle.", "over_the_free_gas_and_the_bare_film_eV": {"before the top": {"r²SCAN+rVV10": -0.16, "r²SCAN": -0.06, "rev-vdW-DF2": -0.19, "PBE0-D3(BJ)": -0.18}, "top": {"r²SCAN+rVV10": 1.75, "r²SCAN": 1.86, "rev-vdW-DF2": 1.73, "PBE0-D3(BJ)": 1.68}, "products": {"r²SCAN+rVV10": 0.28, "r²SCAN": 0.38, "rev-vdW-DF2": 0.37, "PBE0-D3(BJ)": 0.24}}, "barrier_eV": {"r²SCAN+rVV10": 1.9, "r²SCAN": 1.91, "rev-vdW-DF2": 1.92, "PBE0-D3(BJ)": 1.86}, "r²SCAN+rVV10": {"zero-point_energies_to_add_eV": {"before the top": 0.04, "top": 0.14, "products": 0.29}, "top's_imaginary_wavenumber_with_the_rest_of_the_film_held_per_cm": 1213, "bare_film": {"M's_neighbours_Å": "N 1.42, N 1.49, C 1.52", "X's_neighbours_Å": "B 1.49, Si 1.73, Si 1.82", "angles_at_X_from_M_degrees": [104, 129], "distances_Å": {"M–X": 1.49}, "Bader_charges": {"M": 2.17, "X": -2.29}, "gap_at_Γ_eV": {"r²SCAN+rVV10": 2.74, "PBE0-D3(BJ)": 4.3}}, "before the top": {"distances_Å": {"M–X": 1.49, "M–Y": 3.75, "Y–H": 0.75, "X–H": 4.26}, "Bader_charges": {"M": 2.17, "X": -2.29, "Y": 0.02, "H": -0.03}, "Y's_neighbours_Å": "H 0.75", "gap_at_Γ_eV": {"r²SCAN+rVV10": 2.73, "PBE0-D3(BJ)": 4.3}}, "top": {"distances_Å": {"M–X": 1.82, "M–Y": 1.32, "Y–H": 1.04, "X–H": 1.34}, "Bader_charges": {"M": 2.11, "X": -2.04, "Y": -0.46, "H": 0.29}, "other_bonds_changed": {"made": {"B(M)–H(H)": 1}}, "gap_at_Γ_eV": {"r²SCAN+rVV10": 2.75, "PBE0-D3(BJ)": 4.32}}, "products": {"distances_Å": {"M–X": 2.68, "M–Y": 1.2, "Y–H": 2.07, "X–H": 1.02}, "Bader_charges": {"M": 2.04, "X": -2.02, "Y": -0.63, "H": 0.42}, "Y's_neighbours_Å": "B 1.20", "gap_at_Γ_eV": {"r²SCAN+rVV10": 2.73, "PBE0-D3(BJ)": 4.29}}, "atoms_about_M_at_the_top_Å": "B(M) 0.00 0.00 0.00; H(Y) 0.58 0.47 -1.09; H(H) -0.12 -0.26 -1.33; N -0.57 0.93 0.92; C 0.92 -1.02 0.66; N(X) -1.25 -0.88 -0.98; B -0.07 -1.57 1.79; Si 0.63 -2.66 -0.06; Si -1.26 2.39 0.43; Si -0.30 0.79 2.64; Si 2.28 -0.30 1.58; Si -2.16 -1.97 0.21; C -0.82 -2.77 1.14; Si -2.01 -0.25 -2.42; C -0.81 3.07 -1.27; N -1.00 1.05 -3.11; N 0.31 -2.96 -1.79; N -3.18 -0.94 1.20; B -0.55 2.38 -2.70; N -3.44 0.41 -1.88; Si -1.38 -2.96 -2.25; N -2.34 -1.72 -3.28; C -2.64 -3.44 -0.89", "rates": {"25 °C": {"log10_prefactor_per_s": 9.1, "log10_rate_once_there_per_s": -23.1, "log10_rate_at_1_bar_per_s": -24.4, "its_range_over_the_methods": [-26.2, -23.3], "free_energy_of_reaction_eV": 0.88}, "400 °C": {"log10_prefactor_per_s": 9.3, "log10_rate_once_there_per_s": -5.0, "log10_rate_at_1_bar_per_s": -7.2, "its_range_over_the_methods": [-8.0, -6.7], "free_energy_of_reaction_eV": 1.37}, "900 °C": {"log10_prefactor_per_s": 9.2, "log10_rate_once_there_per_s": 1.0, "log10_rate_at_1_bar_per_s": -1.3, "its_range_over_the_methods": [-1.8, -1.0], "free_energy_of_reaction_eV": 2.05}}}}, {"cell": 2, "atoms_M_and_X": [47, 72], "chosen_for": "being typical", "outcome": "The path has one saddle. The barrier counts from another minimum of the molecule's, which lies 0.36 eV under the path's start. The products' lowest form is 0.28 eV under the path's own end.", "over_the_free_gas_and_the_bare_film_eV": {"before the top": {"r²SCAN+rVV10": -0.16, "r²SCAN": -0.06, "rev-vdW-DF2": -0.19, "PBE0-D3(BJ)": -0.19}, "top": {"r²SCAN+rVV10": 1.81, "r²SCAN": 1.91, "rev-vdW-DF2": 1.84, "PBE0-D3(BJ)": 1.66}, "products": {"r²SCAN+rVV10": -0.3, "r²SCAN": -0.22, "rev-vdW-DF2": -0.08, "PBE0-D3(BJ)": -0.51}}, "barrier_eV": {"r²SCAN+rVV10": 1.97, "r²SCAN": 1.97, "rev-vdW-DF2": 2.03, "PBE0-D3(BJ)": 1.84}, "r²SCAN+rVV10": {"zero-point_energies_to_add_eV": {"before the top": 0.05, "top": 0.17, "products": 0.3}, "top's_imaginary_wavenumber_with_the_rest_of_the_film_held_per_cm": 1177, "bare_film": {"M's_neighbours_Å": "N 1.45, N 1.46, C 1.71", "X's_neighbours_Å": "B 1.46, B 1.46, Si 1.77", "angles_at_X_from_M_degrees": [113, 137], "distances_Å": {"M–X": 1.46}, "Bader_charges": {"M": 2.1, "X": -2.26}, "gap_at_Γ_eV": {"r²SCAN+rVV10": 2.74, "PBE0-D3(BJ)": 4.3}}, "before the top": {"distances_Å": {"M–X": 1.46, "M–Y": 5.9, "Y–H": 0.75, "X–H": 6.47}, "Bader_charges": {"M": 2.1, "X": -2.26, "Y": -0.01, "H": 0.01}, "Y's_neighbours_Å": "H 0.75", "gap_at_Γ_eV": {"r²SCAN+rVV10": 2.73, "PBE0-D3(BJ)": 4.29}}, "top": {"distances_Å": {"M–X": 1.75, "M–Y": 1.32, "Y–H": 1.02, "X–H": 1.4}, "Bader_charges": {"M": 2.05, "X": -2.01, "Y": -0.41, "H": 0.19}, "other_bonds_changed": {"made": {"B(M)–H(H)": 1}}, "gap_at_Γ_eV": {"r²SCAN+rVV10": 2.71, "PBE0-D3(BJ)": 4.27}}, "products": {"distances_Å": {"M–X": 2.51, "M–Y": 1.2, "Y–H": 3.72, "X–H": 1.02}, "Bader_charges": {"M": 2.01, "X": -1.94, "Y": -0.64, "H": 0.43}, "Y's_neighbours_Å": "B 1.20", "gap_at_Γ_eV": {"r²SCAN+rVV10": 2.71, "PBE0-D3(BJ)": 4.31}}, "atoms_about_M_at_the_top_Å": "B(M) 0.00 0.00 0.00; H(H) 1.21 0.47 -0.24; H(Y) 0.96 -0.31 -0.86; N -1.00 0.72 -0.79; C -0.21 -1.43 0.88; N(X) 0.87 1.27 0.85; B -1.94 1.60 0.05; B 0.87 -1.45 2.02; H -0.98 1.44 2.27; Si -1.06 1.26 -2.41; Si 2.15 0.59 1.88; B 1.54 2.50 0.49; Si -2.07 -1.94 0.94; N 2.98 0.09 0.43; Si 0.48 -3.04 -0.16; N 1.18 -0.37 2.92; B 3.07 1.09 -0.77; N 1.98 -2.57 -0.88; H 1.13 1.52 -3.05; N 0.33 1.01 -3.44; N 2.64 2.45 -0.55; B 0.37 0.62 3.60; N 1.49 3.59 1.47", "rates": {"25 °C": {"log10_prefactor_per_s": 8.8, "log10_rate_once_there_per_s": -24.4, "log10_rate_at_1_bar_per_s": -25.9, "its_range_over_the_methods": [-27.6, -23.4], "free_energy_of_reaction_eV": 0.3}, "400 °C": {"log10_prefactor_per_s": 9.2, "log10_rate_once_there_per_s": -5.5, "log10_rate_at_1_bar_per_s": -7.9, "its_range_over_the_methods": [-8.7, -6.8], "free_energy_of_reaction_eV": 0.79}, "900 °C": {"log10_prefactor_per_s": 9.2, "log10_rate_once_there_per_s": 0.7, "log10_rate_at_1_bar_per_s": -1.9, "its_range_over_the_methods": [-2.3, -1.2], "free_energy_of_reaction_eV": 1.45}}}}, {"cell": 3, "atoms_M_and_X": [42, 67], "chosen_for": "a low top", "outcome": "The path has one saddle. M and X stay bonded in the products.", "over_the_free_gas_and_the_bare_film_eV": {"before the top": {"r²SCAN+rVV10": -0.16, "r²SCAN": -0.06, "rev-vdW-DF2": -0.19, "PBE0-D3(BJ)": -0.18}, "top": {"r²SCAN+rVV10": 0.99, "r²SCAN": 1.1, "rev-vdW-DF2": 1.01, "PBE0-D3(BJ)": 0.85}, "products": {"r²SCAN+rVV10": -0.66, "r²SCAN": -0.55, "rev-vdW-DF2": -0.57, "PBE0-D3(BJ)": -0.84}}, "barrier_eV": {"r²SCAN+rVV10": 1.15, "r²SCAN": 1.16, "rev-vdW-DF2": 1.2, "PBE0-D3(BJ)": 1.03}, "r²SCAN+rVV10": {"zero-point_energies_to_add_eV": {"before the top": 0.04, "top": 0.16, "products": 0.32}, "top's_imaginary_wavenumber_with_the_rest_of_the_film_held_per_cm": 1285, "bare_film": {"M's_neighbours_Å": "N 1.46, C 1.64, C 1.72", "X's_neighbours_Å": "B 1.46, Si 1.69, Si 1.74", "angles_at_X_from_M_degrees": [98, 130], "distances_Å": {"M–X": 1.46}, "Bader_charges": {"M": 1.93, "X": -2.31}, "gap_at_Γ_eV": {"r²SCAN+rVV10": 2.25, "PBE0-D3(BJ)": 3.82}}, "before the top": {"distances_Å": {"M–X": 1.46, "M–Y": 4.95, "Y–H": 0.75, "X–H": 3.97}, "Bader_charges": {"M": 1.93, "X": -2.31, "Y": -0.01, "H": 0.0}, "Y's_neighbours_Å": "H 0.75", "gap_at_Γ_eV": {"r²SCAN+rVV10": 2.25, "PBE0-D3(BJ)": 3.82}}, "top": {"distances_Å": {"M–X": 1.62, "M–Y": 1.32, "Y–H": 1.05, "X–H": 1.33}, "Bader_charges": {"M": 1.85, "X": -2.15, "Y": -0.46, "H": 0.34}, "gap_at_Γ_eV": {"r²SCAN+rVV10": 2.18, "PBE0-D3(BJ)": 3.76}}, "products": {"distances_Å": {"M–X": 1.62, "M–Y": 1.2, "Y–H": 2.43, "X–H": 1.03}, "Bader_charges": {"M": 1.82, "X": -2.03, "Y": -0.64, "H": 0.48}, "Y's_neighbours_Å": "B 1.20", "gap_at_Γ_eV": {"r²SCAN+rVV10": 2.08, "PBE0-D3(BJ)": 3.66}}, "atoms_about_M_at_the_top_Å": "B(M) 0.00 0.00 0.00; H(Y) 0.43 0.93 0.82; H(H) -0.57 1.11 0.58; N(X) -1.57 0.39 0.07; C 0.16 -1.57 0.56; C 0.69 0.51 -1.56; B 1.49 -0.80 -1.50; B -0.70 -2.34 -0.57; N -1.20 -1.55 -1.70; Si -2.17 -0.09 -1.49; N 2.58 -0.89 -0.53; B 1.70 1.73 -1.42; B -0.32 0.49 -2.80; Si -2.64 0.06 1.34; N 2.47 1.84 -0.23; N -1.63 1.10 -2.58; N -1.77 -0.72 2.69; N 2.73 0.11 2.11; H -1.25 3.43 -0.86; B 2.13 1.01 3.09; N -3.78 -0.67 -1.59; N -3.96 -1.02 0.79; N -3.58 1.50 1.53", "rates": {"25 °C": {"log10_prefactor_per_s": 8.8, "log10_rate_once_there_per_s": -10.6, "log10_rate_at_1_bar_per_s": -12.0, "its_range_over_the_methods": [-13.8, -9.6], "free_energy_of_reaction_eV": -0.02}, "400 °C": {"log10_prefactor_per_s": 9.1, "log10_rate_once_there_per_s": 0.5, "log10_rate_at_1_bar_per_s": -1.8, "its_range_over_the_methods": [-2.6, -0.7], "free_energy_of_reaction_eV": 0.49}, "900 °C": {"log10_prefactor_per_s": 9.1, "log10_rate_once_there_per_s": 4.1, "log10_rate_at_1_bar_per_s": 1.7, "its_range_over_the_methods": [1.2, 2.3], "free_energy_of_reaction_eV": 1.2}}}}], "run_times": ["r²SCAN+rVV10 relaxation of the film alone, in VASP, 3 runs (124 atoms): 231 to 258 s each on 16 vCPUs (AMD EPYC, Intel Xeon).", "a search for the reaction's paths with the learned potential PET-MAD and D3(BJ), 3 runs (126 atoms): 2,158 to 5,921 s each on 8 vCPUs (AMD EPYC, Intel Xeon).", "r²SCAN+rVV10 search for the saddle and its two sides, in VASP, with the learned potential PET-MAD choosing the steps, 6 runs (126 atoms): 1,213 to 2,596 s each on 16 vCPUs (AMD EPYC).", "r²SCAN+rVV10 relaxation of the products, in VASP, with the learned potential PET-MAD choosing the steps, 6 runs (126 atoms): 183 to 406 s each on 16 vCPUs (AMD EPYC).", "single points in r²SCAN+rVV10, then rev-vdW-DF2, then r²SCAN, then PBE0-D3(BJ), in VASP, 22 runs (2 to 126 atoms): 162 to 2,650 s each on 16 vCPUs (AMD EPYC, Intel Xeon).", "r²SCAN+rVV10 vibrations of the reacting atoms, by finite differences, in VASP, 24 runs (124 to 126 atoms): 512 to 1,546 s each on 16 vCPUs (AMD EPYC, Intel Xeon).", "r²SCAN+rVV10 single points with no spin, opposed spins and as a triplet, in VASP, 12 runs (126 atoms): 466 to 1,026 s each on 16 vCPUs (AMD EPYC, Intel Xeon).", "r²SCAN+rVV10 relaxation of the film once the gas is taken out, in VASP, with the learned potential PET-MAD choosing the steps, 6 runs (124 atoms): 122 to 323 s each on 16 vCPUs (AMD EPYC, Intel Xeon).", "r²SCAN+rVV10 relaxation and vibrations of the free gas, in VASP (2 atoms): 198 s on 16 vCPUs (AMD EPYC)."]}